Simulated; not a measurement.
{"formula": "Ta2Rh6B", "space_group": "Fm-3m", "property": "electric field gradients and quadrupole couplings", "method": {"name": "r²SCAN", "program": "dft", "known_error": "In our tests on 74 crystals, 83 quadrupole couplings of various elements lay typically 10% from the measured ones, and within 25% four times in five, though small ones can be far off."}, "notes": ["The gradients are for atoms at rest. Vzz is the tensor's principal value of largest size.", "Spin–orbit coupling is left out, which can move the gradients at and beside Ta. In our tests it moved some heavy elements' by next to nothing, and Bi's in Bi₂Se₃ by over half."], "structure": {"cell": {"a": 7.904}, "sites": [["Ta", "8c", 0.25, 0.25, 0.25], ["Rh", "24e", 0.2568, 0, 0], ["B", "4a", 0, 0, 0]], "relaxed_in": "r²SCAN", "starting_structure": "a calculated one, made by putting other elements into a structure from the Materials Project or the Crystallography Open Database and relaxing it with the learned potential PET-OMat"}, "values": {"sites": {"Ta": {"Vzz_1e21_V_per_m2": 0.0}, "Rh": {"Vzz_1e21_V_per_m2": -2.31, "asymmetry": 0.0, "Vzz_axis": "along ⟨100⟩ (towards a neighbouring B)"}, "B": {"Vzz_1e21_V_per_m2": 0.0}}}, "ground_state": {"method": "r²SCAN", "program": "dft", "energy_above_hull_meV_per_atom": 3, "magnetic_order": "none"}, "notes_on_the_results": {"notes": ["Among the atoms of Rh, Vzz lies along 3 different directions.", "By Löwdin's projections, Rh's d orbitals hold 8.26 electrons, and dxy + dx²−y² − (dxz + dyz)/2 − dz² is +0.13, with z along the axis of Vzz. These counts move charge from anions to cations, so they compare only between sites with like neighbours, and to about 0.03 electron. A positive imbalance makes Vzz more positive, but uneven p orbitals, which aren't counted, often outweigh it."]}, "run_times": {"this_property": ["r²SCAN single point with electric field gradients, 2 runs (9 atoms): 12 s (12×12×12 k-mesh) and 20 s (15×15×15 k-mesh) on 4 vCPUs (AMD EPYC).", "r²SCAN single point (9 atoms, 9×9×9 k-mesh): 10 s on 4 vCPUs (AMD EPYC).", "Together these used 2.8 vCPU-minutes."]}}